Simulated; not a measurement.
{"formula": "Sc2Cr2Ge2C", "space_group": "I4/mmm", "property": "electric field gradients and quadrupole couplings", "method": {"name": "r²SCAN", "program": "dft", "known_error": "In our tests on 74 crystals, none a known magnet or with a U, 83 quadrupole couplings lay typically 10% from the measured ones, but small ones can be far off, and in four salts with nearly degenerate d orbitals Fe's Mössbauer splittings were mostly 1.6 to 3 times too large."}, "notes": ["The gradients are for atoms at rest. Vzz is the tensor's principal value of largest size. A coupling is the size of eQVzz/h, for the isotope's tabulated quadrupole moment Q (Stone, IAEA, INDC(NDS)-0833, 2021).", "The remaining notes are on the crystal's structure and ground state.", "r²SCAN can give a metal moments that are too large, or that the real one lacks, and can choose the wrong order."], "caution": "Some of these results are doubtful; see the notes after them.", "values": {"sites": {"Sc": {"Vzz_1e21_V_per_m2": -3.83, "asymmetry": 0.22, "Vzz_axis": "along c (towards a neighbouring C)", "isotope": "45Sc", "quadrupole_coupling_size_MHz": 20.4, "highest_NQR_line_MHz": 4.35}, "Cr": {"Vzz_1e21_V_per_m2": -9.19, "asymmetry": 0.16, "isotope": "53Cr", "quadrupole_coupling_size_MHz": 33.3, "highest_NQR_line_MHz": 16.7}, "Ge": {"Vzz_1e21_V_per_m2": 1.12, "asymmetry": 0.09, "isotope": "73Ge", "quadrupole_coupling_size_MHz": 5.32, "highest_NQR_line_MHz": 0.885}, "C": {"Vzz_1e21_V_per_m2": -0.53, "asymmetry": 0.45}}}, "structure": {"cell": {"a": 3.978, "c": 13.846}, "sites": [["Sc", "4e", 0, 0, 0.1635], ["Cr", "4c", 0, 0.5, 0], ["Ge", "4e", 0, 0, 0.3682], ["C", "2a", 0, 0, 0]], "relaxed_in": "r²SCAN", "starting_structure": "a calculated one from the Alexandria database"}, "ground_state": {"method": "r²SCAN", "program": "dft", "energy_above_hull_meV_per_atom": 0, "magnetic_order": "antiferromagnetic"}, "notes_on_the_results": {"notes": ["At Cr, Ge and C, a coarser mesh of k-points may change the gradient by up to a quarter, or by 0.04 × 10²¹ V/m² where it is small.", "The gradients are those of the magnetic state, whose order, uneven filling of the orbitals or slight distortion can give a site a gradient or an asymmetry that the structure's symmetry forbids. Where it makes a site's atoms differ, the largest is given. Vzz runs from +0.43 to +1.12 at Ge and from −0.53 to −0.47 at C. An NQR line leaves out the hyperfine field of that order, which would split it.", "The remaining notes are on the crystal's structure and ground state.", "In its magnetic order, a distortion shifts atoms by up to 0.03 Å, which is averaged out in the structure that is given."]}, "run_times": {"this_property": ["r²SCAN single point with electric field gradients, 2 runs (28 atoms, spin-polarised): 51 s (120 k-points) and 1.7 min (245 k-points) on 16 vCPUs (AMD EPYC)."]}}